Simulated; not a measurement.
{"formula": "Na2MoO3(SeO3)", "space_group": "P2_13", "property": "piezoelectric response", "method": {"name": "r²SCAN, from the Berry phases and stresses of strained cells, the Born charges and the vibrations at Γ, at 0 K", "program": "dft", "known_error": "In our tests of r²SCAN on three crystals like wurtzite, d₃₃ was 2 to 20% from the measured one, and a soft crystal's coefficients, or those whose electrons' and atoms' parts largely cancel, can be much further off."}, "notes": ["The coefficients are the independent ones of one domain, in Voigt's notation, with x along a and y in the plane of a and b. e is for a held strain, and d for a free crystal. Both change sign in the inverted crystal.", "The remaining notes are on the crystal's structure and ground state.", "In a wide-gap oxide of Ti, V, Nb, Ta, Mo or W, the gap in r²SCAN is typically 0 to 15% below the measured edge of absorption, by our tests."], "values": {"largest_longitudinal_e_C_per_m2": 0.37, "largest_longitudinal_d_pC_per_N": 6.0, "largest_shear_d_pC_per_N": 10.3, "size_of_hydrostatic_d_pC_per_N": 0.0, "largest_longitudinal_g_mV_m_per_N": 73.9, "largest_thickness_coupling_k2_percent": 1.9, "largest_shear_thickness_coupling_k2_percent": 4.1, "largest_clamped_film_e31f_C_per_m2": 0.32, "largest_harvesting_figure_GPa": 1.3, "e_C_per_m2": {"e14": 0.32}, "d_pC_per_N": {"d14": 10.3}, "elastic_constants_GPa": {"C11": 70.9, "C12": 35.0, "C44": 30.8}}, "structure": {"cell": {"a": 8.339}, "sites": [["Na", "4a", 0.2523, 0.2523, 0.2523], ["Na", "4a", 0.467, 0.467, 0.467], ["Mo", "4a", 0.008, 0.008, 0.008], ["Se", "4a", 0.6732, 0.6732, 0.6732], ["O", "12b", 0.0046, 0.2558, 0.0999], ["O", "12b", 0.0136, 0.5778, 0.6893]], "relaxed_in": "r²SCAN", "starting_structure": "a measured one from the Crystallography Open Database"}, "ground_state": {"method": "r²SCAN", "program": "dft", "energy_above_hull_meV_per_atom": 0, "magnetic_order": "none"}, "notes_on_the_results": {"notes": ["The longitudinal e is largest in size along [111], at +0.37 C/m². Of that, −0.11 comes from the electrons with the atoms held, and +0.48 from the atoms' shifts.", "A plate's most nearly longitudinal thickness vibration has a coupling k² of up to 1.9%, with the plate's normal along [111]. Along it, the static permittivity with the cell held is 8.7, and the stiffness against stretching is 88 GPa. A shear thickness vibration's k² is up to 4.1%, with the normal along (x, y, z) = (0.71, 0.00, 0.71). Its motion is along (x, y, z) = (0.00, 1.00, 0.00), with an e of 0.32 C/m² in size and a stiffness at zero field of 30.8 GPa. The static permittivity along that normal is 8.7.", "In a film that its substrate holds in the plane, the transverse coefficient e₃₁,f, which is the charge on its faces for a stretch in the plane, is up to 0.32 C/m² in size, with the film's normal along [001]. With that normal, e₃₁,f is −0.32 C/m² for a stretch along (x, y, z) = (0.71, −0.71, 0.00), against +0.32 for one across that. Of the −0.32, +0.09 comes from the electrons with the atoms held, and −0.41 from the atoms' shifts. The harvesting figure e₃₁,f²/ε is up to 1.3 GPa, with the normal along [001], where the film's relative permittivity is 8.7.", "In size, the largest longitudinal d is 6.0 pC/N, along [111]. The largest voltage coefficient g of a plate with electrodes on its faces, which is d over the free crystal's permittivity, both along its normal, is 73.9 mV m/N, along [111]. The largest shear coefficient of any cut is 10.3 pC/N in size, with the field along [001], and the shear in the plane normal to the field. The crystal isn't polar, so an equal pressure on all sides gives no polarisation."]}, "run_times": {"this_property": ["r²SCAN DFPT Γ-point phonons, permittivity and Born charges with their ground state (40 atoms, 3×3×3 k-mesh): 34 min on 16 vCPUs (Intel Xeon).", "r²SCAN single point with Berry-phase polarisation (40 atoms, 3×3×3 k-mesh): 29 s on 4 vCPUs (Intel Xeon).", "r²SCAN single point with Berry-phase polarisation, 2 runs (40 atoms, 3×3×3 k-mesh): 21 to 35 s each on 16 vCPUs (Intel Xeon).", "Together these used 9.3 vCPU-hours."]}}